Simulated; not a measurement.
{"formula": "RhPt9Ga2", "space_group": "P4/mmm", "property": "electric field gradients and quadrupole couplings", "method": {"name": "r²SCAN", "program": "dft", "known_error": "In our tests on 74 crystals, none a known magnet or with a U, 83 quadrupole couplings lay typically 10% from the measured ones, but small ones can be far off, and in four salts with nearly degenerate d orbitals Fe's Mössbauer splittings were mostly 1.6 to 3 times too large."}, "notes": ["Spin–orbit coupling is left out, which can move the gradients at and beside Pt. In our tests it moved some heavy elements' by next to nothing, and Bi's in Bi₂Se₃ by over half.", "The gradients are those of the magnetic state, whose order, uneven filling of the orbitals or slight distortion can give a site a gradient or an asymmetry that the structure's symmetry forbids.", "The remaining notes are on the crystal's structure and ground state.", "The magnetic orders were compared without spin–orbit coupling, which is strong on Rh, and can change which is lowest.", "r²SCAN can give a metal moments that are too large, or that the real one lacks, and can choose the wrong order."], "caution": "Some of these results are doubtful; see the notes after them.", "values": {"sites": null}, "structure": {"cell": {"a": 3.918, "c": 11.695}, "sites": [["Rh", "1a", 0, 0, 0], ["Pt", "1c", 0.5, 0.5, 0], ["Pt", "2e", 0, 0.5, 0.5], ["Pt", "2h", 0.5, 0.5, 0.3339], ["Pt", "4i", 0, 0.5, 0.1685], ["Ga", "2g", 0, 0, 0.3334]], "relaxed_in": "r²SCAN", "starting_structure": "a calculated one from the Alexandria database"}, "ground_state": {"method": "r²SCAN", "program": "dft", "energy_above_hull_meV_per_atom": 39, "magnetic_order": "antiferromagnetic", "kind_of_order_is_decided_in_this_method": false}, "notes_on_the_results": {"notes": ["The gradients are for atoms at rest. Vzz is the tensor's principal value of largest size, in 10²¹ V/m², and η its asymmetry. A site's number counts its element's sites in the structure's order. None is given as a value, since a gradient at Pt didn't settle.", "The gradient at Pt1 didn't settle, since its Vzz of about +0.30 changes by 0.16 on a coarser mesh of k-points.", "At Pt2, Vzz = −16.2 at right angles to c and η = 0.14.", "At Pt3, Vzz = −13.6 along c and η = 0.", "At Pt4, Vzz = −7.74 at right angles to c and η = 0.11.", "By Löwdin's projections, Pt2's d orbitals hold 8.96 electrons, and dxy + dx²−y² − (dxz + dyz)/2 − dz² is +0.05, with z along the axis of Vzz; Pt3's d orbitals hold 8.96 electrons, and dxy + dx²−y² − (dxz + dyz)/2 − dz² is +0.06, with z along the axis of Vzz; Pt4's d orbitals hold 8.95 electrons, and dxy + dx²−y² − (dxz + dyz)/2 − dz² is +0.03, with z along the axis of Vzz. These counts move charge from anions to cations, so they compare only between sites with like neighbours, and to about 0.03 electron. A positive imbalance makes Vzz more positive, but uneven p orbitals, which aren't counted, often outweigh it.", "Vzz at other sites: Rh +0.22, Ga −0.56. Vzz at Rh is unsure, since it changes much with the k-points.", "At another element's site that isn't called unsure, a coarser mesh of k-points may change the gradient by up to a quarter, or by 0.04 × 10²¹ V/m² where it is small.", "The remaining notes are on the crystal's structure and ground state.", "The magnetic order is undecided, since the lowest states are too close to rank with confidence."]}, "run_times": {"this_property": ["r²SCAN single point with electric field gradients, 2 runs (24 atoms, spin-polarised, 800 eV cutoff): 3.0 min (243 k-points) and 5.2 min (512 k-points) on 16 vCPUs (Intel Xeon).", "r²SCAN single point (24 atoms, 400 k-points, spin-polarised): 2.9 min on 16 vCPUs (Intel Xeon).", "Together these used 3.0 vCPU-hours."]}}